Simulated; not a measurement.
{"formula": "Y2Fe2Ge2C", "space_group": "C2/m", "property": "relaxed structure and formation energy", "method": {"name": "r²SCAN", "program": "dft", "known_error": "On magnetic metals in our tests, it missed measured formation enthalpies by 0.08 eV per atom and volumes by 2% on average. Its competing phases and elements may have used any of our builds. Put on one zero, their energies agreed within 0.13 meV per atom in nine of ten, but about one magnetic run in fifty ended in another state."}, "notes": ["A learned potential took the relaxation's first steps, and DFT finished it. No distortion of lower symmetry was looked for, except any that an order of spins or orbitals brings, so the crystal may be unstable against one.", "The hull is built from a list of measured and predicted phases of these elements, in the same method. Most of those were relaxed by a learned potential and then loosely by DFT, which in a few left the potential's cell as it was.", "In our tests the cohesive energies of 22 transition metals missed by 0.4 eV per atom on average, and a compound carries its elements' errors in proportion.", "The states at the Fermi level are averaged over about 0.1 eV.", "Our list of phases has no other structure of this formula, so none was compared.", "r²SCAN puts the magnetic metals Cr, Fe and Co too low in energy beside many of their compounds, so one that has been made can seem unstable, most of all where that element is among its competing phases. In our tests, the formation energies of CoSb, Co₂P, Zr₂Co, HfCo₂, FeGe, FeSi and Cr₃Si lay about 0.1 to 0.2 eV per atom above measured ones, but those of Pt's alloys with Cr or Fe (CrPt₃, FePt, FePt₃ and Fe₃Pt) lay about as far below.", "r²SCAN can give a metal moments that are too large, or that the real one lacks, and can choose the wrong order."], "caution": "Some of these results are doubtful; see the notes after them.", "structure": {"cell": {"a": 10.83, "b": 3.949, "c": 6.914, "beta": 128.18}, "sites": [["Y", "4i", 0.441, 0, 0.7107], ["Fe", "4i", 0.196, 0, 0.0868], ["Ge", "4i", 0.158, 0, 0.6979], ["C", "2a", 0, 0, 0]], "relaxed_in": "r²SCAN", "before_relaxation": {"source": "a calculated one, made by putting other elements into a structure from the Materials Project or the Crystallography Open Database and relaxing it with the learned potential PET-OMat", "space_group": "C2/m", "cell": {"a": 10.673, "b": 3.974, "c": 6.817, "beta": 128.35}, "sites": [["Y", "4i", 0.4437, 0, 0.7115], ["Fe", "4i", 0.1948, 0, 0.0883], ["Ge", "4i", 0.1646, 0, 0.712], ["C", "2a", 0, 0, 0]]}}, "values": {"formation_energy_eV_per_atom": -0.584, "energy_above_hull_meV_per_atom": 0, "cohesive_energy_eV_per_atom": 5.29, "band_gap_eV": 0.0, "states_at_fermi_level_per_eV_per_atom": 0.29, "unenhanced_sommerfeld_coefficient_mJ_per_K2_per_mol_of_atoms": 0.67, "density_g_per_cm3": 6.38, "volume_Å3_per_atom": 16.6, "magnetic_order": "antiferromagnetic", "kind_of_order_is_decided_in_this_method": true, "net_moment_μB_per_formula_unit": 0.0, "dimensions_of_bonding": 3, "is_polar": false, "nearest_neighbours_Å": {"Fe–C": 1.81, "Fe–Ge": 2.39, "Y–C": 2.59}, "neighbours": {"Y": "2 C at 2.59 Å (99° apart), 5 Ge (1 at 3.01, 2 at 3.05 and 2 at 3.11 Å), 5 Fe (2 at 3.07 and 3 at 3.26 Å) and 1 Y at 3.36 Å [1 more Ge at 3.69 Å]", "Fe": "1 C at 1.81 Å, 3 Ge (2 at 2.39 and 1 at 2.46 Å), 2 Fe at 2.91 Å and 5 Y (2 at 3.07 and 3 at 3.26 Å)", "Ge": "3 Fe (2 at 2.39 and 1 at 2.46 Å), 1 Ge at 2.76 Å and 5 Y (1 at 3.01, 2 at 3.05 and 2 at 3.11 Å) [1 more Y at 3.69 Å]", "C": "2 Fe at 1.81 Å (180° apart) and 4 Y at 2.59 Å [CFe₂Y₄ octahedron, angles 81 to 99°]"}, "lowest_mixture_of_other_formulas": [{"formula": "YGe", "space_group": "Cmcm", "share_of_atoms": 0.571, "formation_energy_eV_per_atom": -0.977, "structure_is_from": "the Materials Project"}, {"formula": "Fe", "share_of_atoms": 0.286}, {"formula": "C", "share_of_atoms": 0.143}], "energy_above_that_mixture_meV_per_atom": -26}, "notes_on_the_results": {"notes": ["The formation energy is relative to hcp Y (ferromagnetic in r²SCAN, unlike the real metal; the moments lower that metal by about 40 meV per Y atom), ferromagnetic bcc Fe, diamond Ge and graphite.", "The relaxed crystal is itself among the listed phases, one from OQMD.", "In its magnetic order, a distortion strains the crystal by up to 0.3% and shifts atoms by up to 0.02 Å, which is averaged out in the structure that is given.", "It has no gap, as the valence and conduction bands overlap, by at least 0.39 eV."]}, "run_times": {"relaxation_and_ground_state": ["r²SCAN single point, 14 runs (7 atoms): from 10 s (288 k-points, light settings) to 30 s (288 k-points, spin-polarised, light settings) on 4 vCPUs, summing to 4.8 min.", "r²SCAN single point, 25 runs: from 8 s (14 atoms, 180 k-points, light settings) to 3.8 min (28 atoms, 216 k-points, spin-polarised) on 16 vCPUs, summing to 11 min.", "r²SCAN relaxation, 7 runs: from 8 s (7 atoms, 360 k-points, 5 steps) to 4.3 min (28 atoms, 96 k-points, spin-polarised, 10 steps) on 16 vCPUs, summing to 7.8 min.", "r²SCAN single point with band energies, 3 runs (14 atoms, 432 k-points, spin-polarised): from 45 s (bands at 30 k-points) to 1.7 min (bands at 524 k-points) on 16 vCPUs, summing to 3.2 min.", "Together these used 6.1 vCPU-hours."]}}